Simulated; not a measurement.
{"material": "amorphous SiO₂/largely crystalline HfO₂ with an oxide layer of 75% La and 25% Al", "family": "dipole layers between amorphous silica and largely crystalline hafnia", "design": {"dopant": "La", "codopant": "Al", "share": 25}, "added_cations_1e14_per_cm2": {"Al": 1.81, "La": 5.44}, "method": "Learned potentials made this structure. NEP89 quenched the two films, and PET-MAD relaxed them, and then, with every mass set to 25 u, melted the middle of the stack at 5000 K, held it at 3200 K for 4.5 ps, cooled it to 1400 K in 9 ps and then to 100 K, and relaxed it. r²SCAN at 500 eV (PAW, Γ point, dipole correction) then relaxed it for up to 12 steps, towards 0.12 eV/Å. Atoms tagged 0 stayed where the potentials put them, and those tagged 2 moved as one body. The undoped stacks' and crystalline oxides' values were calculated beforehand in the DFT code, with the same PAW files. A threshold shift is the vacuum step of a blank, which is the same stack with a layer of HfO₂, less this stack's.", "check_against_measurements": "This method missed its check: for six elements, differences between mean shifts were 0.32 V off, where 0.25 was allowed and predicting no change gives 0.44. That supports a large change's direction, and not its size. The other quantities are unchecked. Measured with Al alone, in other stacks: +40 mV for each 10¹⁴/cm² (Suarez-Segovia et al., IEEE Electron Device Letters), and +0.12 V for 0.56 nm of its oxide (Zheng et al., IEEE Transactions on Electron Devices, 2022).", "limits": "There is no silicon channel, gate metal or fixed charge, and the layer was put at the interface by hand. The potentials have no explicit long-range electrostatics. PET-MAD's energies favour large dipoles more than r²SCAN's do, so it probably exaggerates differences between layers. The slab's free faces can set its gap. The melt's height is fixed by an assumed volume for each oxide, which the added thickness mostly repeats.", "note": "This is one small glass. Its step scatters from glass to glass by 0.6 to 1.2 V, depending on the layer, so only the mean of many is a prediction. A state's shares are as the DFT code divides it among the atoms, and another division would give other shares.", "zero_of_the_shifts": "The blank only adds HfO₂ to HfO₂, which should shift nothing, yet its vacuum step lies 0.26 ± 0.05 V from that of the stack with no layer, for an unknown cause. So the zero of these shifts is unsure by about that much, and those from the blank were mostly more negative than the measured ones.", "threshold_shift_of_all_cells_V": {"mean": -0.486, "standard_error": 0.073, "cells": 128, "mean_from_the_stack_with_no_layer": -0.221}, "r2SCAN": {"vacuum_step_hafnia_less_silica_eV": -0.555, "slab_gap_eV": 4.07, "highest_filled_state_shares": {"O": 0.95, "Si": 0.0, "Hf": 0.03, "La": 0.01, "Al": 0.0}, "lowest_empty_state_shares": {"O": 0.34, "Si": 0.0, "Hf": 0.37, "La": 0.29, "Al": 0.0}, "threshold_shift_V": 0.101, "largest_force_left_eV_per_angstrom": 0.099, "dopants": {"Al": {"effective_coordination_number": 3.97, "oxygen_bond_angstrom": 1.782, "share_of_its_oxygens_on_Si": 0.12, "share_of_its_oxygens_on_Hf": 0.75}, "La": {"effective_coordination_number": 5.14, "oxygen_bond_angstrom": 2.424, "share_of_its_oxygens_on_Si": 0.41, "share_of_its_oxygens_on_Hf": 0.63}}, "Si_O_Si_bridges": 42, "oxygens_on_one_Si": 12, "O_O_bonds": 0}, "structure_from_the_learned_potentials": {"cell_angstrom": [10.5, 10.5, 30.0], "elements": "O O Si Si Si O O O Si O O Si O O Si O Si O Si Si O O O O O Si O Si O O O O Si O Si Si O O Si O O O O Si O O O O O O Si O O Si O O O O O O Si O Si O Si Si O O O Si Si O O O O O O O Hf O O Hf O Hf O Hf Hf O Hf O Hf Hf O O Hf O O O Hf O O O O O O Hf O O Hf O O Hf O O Hf O Hf O Hf O Hf Hf Hf O Hf O Hf O O O Hf O O O O O O O O O Hf O O Hf O O O O La O Al La Al O La La O La O O O La O O", "tags": "11100011100110011011101000011110000000100010011110101111001111101011100022111121112122111221121122212221122111211111211112212211121212112211111211111111111111111111", "positions_angstrom": [[4.849, 9.54, 11.08], [9.473, 0.811, 10.837], [0.747, 6.266, 11.138], [5.177, 0.056, 7.15], [10.236, 8.836, 7.535], [8.065, 0.122, 8.849], [2.532, 3.425, 12.558], [1.885, 0.159, 11.278], [6.266, 2.656, 11.564], [1.141, 4.42, 7.929], [4.697, 5.555, 5.969], [1.151, 3.302, 11.655], [7.849, 2.916, 11.93], [2.021, 5.082, 5.564], [1.091, 3.98, 6.363], [1.81, 6.734, 12.209], [7.009, 0.685, 16.097], [6.965, 6.523, 7.112], [9.031, 10.008, 9.975], [4.855, 4.903, 9.765], [1.184, 6.518, 9.601], [5.476, 10.496, 8.712], [8.04, 6.779, 9.506], [4.266, 1.364, 6.75], [8.49, 2.088, 7.12], [3.159, 6.142, 6.095], [2.283, 10.496, 5.779], [5.087, 0.318, 10.211], [0.52, 4.671, 11.172], [1.43, 2.474, 10.311], [5.113, 6.313, 10.541], [9.384, 10.019, 6.739], [2.674, 8.983, 6.293], [4.204, 9.258, 6.87], [2.622, 1.268, 6.763], [8.585, 3.684, 6.776], [8.774, 4.814, 7.956], [2.877, 6.382, 7.682], [2.3, 1.162, 9.989], [6.706, 0.15, 6.543], [2.934, 7.616, 5.411], [1.292, 8.655, 7.124], [1.199, 0.921, 13.992], [8.154, 0.487, 7.271], [1.854, 2.555, 6.184], [8.268, 8.925, 10.98], [3.232, 4.71, 9.637], [9.646, 7.37, 14.52], [5.658, 3.758, 10.586], [9.471, 7.399, 7.343], [4.055, 3.737, 13.199], [7.084, 4.106, 6.185], [7.229, 6.522, 12.032], [9.044, 1.736, 12.125], [6.307, 1.146, 10.976], [5.202, 7.709, 13.062], [10.009, 3.853, 5.93], [5.543, 4.683, 8.333], [3.41, 10.256, 13.6], [9.768, 6.861, 11.522], [8.288, 7.273, 11.007], [5.184, 2.594, 12.799], [1.918, 10.371, 12.93], [2.164, 1.002, 8.322], [5.498, 6.474, 12.134], [2.068, 5.464, 8.745], [10.392, 2.642, 12.507], [3.876, 1.411, 10.206], [3.79, 3.612, 14.783], [8.352, 6.4, 7.975], [6.032, 5.204, 6.859], [10.206, 9.215, 9.116], [9.378, 3.309, 22.945], [1.872, 10.17, 22.326], [9.796, 1.647, 21.013], [6.959, 3.159, 17.714], [3.765, 8.506, 17.385], [0.027, 6.475, 18.596], [3.315, 8.57, 22.774], [4.15, 3.045, 17.855], [7.59, 8.955, 21.001], [10.32, 8.437, 18.246], [9.957, 8.654, 24.589], [6.01, 3.741, 21.824], [1.903, 1.575, 24.251], [3.084, 1.534, 22.588], [1.1, 7.024, 14.075], [5.064, 5.722, 21.805], [5.395, 3.762, 16.127], [4.132, 3.352, 22.74], [8.69, 1.391, 22.74], [0.521, 10.48, 20.637], [4.108, 0.584, 17.923], [6.814, 4.726, 23.485], [5.986, 10.448, 21.679], [2.789, 5.152, 20.741], [9.769, 7.004, 22.703], [7.216, 7.717, 24.516], [5.94, 6.59, 23.564], [8.559, 1.233, 16.302], [9.883, 10.145, 22.449], [1.508, 3.526, 22.451], [1.984, 8.622, 24.404], [6.682, 1.959, 22.393], [7.08, 9.871, 15.168], [0.629, 6.896, 24.164], [1.726, 6.785, 22.466], [1.829, 1.668, 20.653], [5.983, 7.278, 20.661], [1.82, 3.614, 18.956], [1.895, 5.001, 24.474], [5.632, 1.77, 18.792], [1.85, 10.272, 18.963], [7.43, 6.804, 22.065], [7.658, 9.704, 19.105], [8.362, 8.012, 18.21], [8.723, 5.213, 22.705], [6.659, 0.259, 17.649], [2.512, 1.776, 18.509], [4.345, 5.408, 16.981], [1.346, 6.544, 20.237], [3.026, 5.146, 22.765], [0.515, 3.358, 24.145], [1.663, 1.565, 16.784], [8.385, 8.513, 23.111], [9.899, 1.393, 24.433], [3.735, 9.414, 19.171], [10.317, 5.163, 20.849], [3.279, 8.182, 20.761], [7.382, 10.307, 23.109], [3.981, 4.822, 19.014], [9.919, 5.184, 24.486], [6.731, 4.8, 15.248], [5.4, 8.361, 22.327], [0.562, 5.096, 14.127], [5.671, 8.939, 19.523], [3.945, 6.737, 23.826], [4.311, 10.494, 23.012], [5.752, 5.942, 19.233], [7.746, 4.42, 20.993], [0.403, 3.285, 20.392], [5.148, 3.355, 20.06], [4.374, 0.691, 20.455], [0.691, 10.243, 24.039], [2.659, 6.445, 18.603], [6.972, 0.904, 20.091], [2.406, 7.182, 15.531], [9.599, 10.217, 19.103], [5.667, 9.907, 13.141], [0.478, 9.162, 16.522], [8.709, 2.778, 17.193], [8.677, 5.249, 14.223], [3.309, 6.842, 16.982], [1.071, 9.043, 13.394], [8.436, 5.327, 18.952], [1.106, 3.083, 15.075], [5.896, 1.766, 15.634], [9.511, 9.765, 14.716], [9.463, 3.79, 15.962], [0.556, 8.418, 20.234], [9.549, 3.263, 18.733], [2.598, 9.994, 15.937], [4.768, 5.141, 12.794], [8.52, 0.759, 13.249]]}, "structure_after_r2SCAN": {"cell_angstrom": [10.5, 10.5, 30.0], "elements": "O O Si Si Si O O O Si O O Si O O Si O Si O Si Si O O O O O Si O Si O O O O Si O Si Si O O Si O O O O Si O O O O O O Si O O Si O O O O O O Si O Si O Si Si O O O Si Si O O O O O O O Hf O O Hf O Hf O Hf Hf O Hf O Hf Hf O O Hf O O O Hf O O O O O O Hf O O Hf O O Hf O O Hf O Hf O Hf O Hf Hf Hf O Hf O Hf O O O Hf O O O O O O O O O Hf O O Hf O O O O La O Al La Al O La La O La O O O La O O", "tags": "11100011100110011011101000011110000000100010011110101111001111101011100022111121112122111221121122212221122111211111211112212211121212112211111211111111111111111111", "positions_angstrom": [[4.908, 9.527, 11.089], [9.51, 0.807, 10.817], [0.758, 6.248, 11.118], [5.177, 0.056, 7.15], [10.236, 8.836, 7.535], [8.065, 0.122, 8.849], [2.575, 3.395, 12.552], [1.93, 0.111, 11.262], [6.305, 2.653, 11.532], [1.141, 4.42, 7.929], [4.697, 5.555, 5.969], [1.182, 3.288, 11.659], [7.891, 2.911, 11.881], [2.021, 5.082, 5.564], [1.091, 3.98, 6.363], [1.85, 6.709, 12.161], [7.182, 0.599, 16.039], [6.965, 6.523, 7.112], [9.036, 10.006, 9.972], [4.861, 4.906, 9.769], [1.165, 6.514, 9.577], [5.476, 10.496, 8.712], [8.039, 6.783, 9.499], [4.266, 1.364, 6.75], [8.49, 2.088, 7.12], [3.159, 6.142, 6.095], [2.283, 10.496, 5.779], [5.11, 0.307, 10.216], [0.555, 4.651, 11.154], [1.456, 2.446, 10.325], [5.128, 6.309, 10.549], [9.384, 10.019, 6.739], [2.674, 8.983, 6.293], [4.204, 9.258, 6.87], [2.622, 1.268, 6.763], [8.585, 3.684, 6.776], [8.774, 4.814, 7.956], [2.877, 6.382, 7.682], [2.323, 1.139, 9.988], [6.706, 0.15, 6.543], [2.934, 7.616, 5.411], [1.292, 8.655, 7.124], [1.215, 0.877, 13.928], [8.154, 0.487, 7.271], [1.854, 2.555, 6.184], [8.287, 8.917, 10.983], [3.234, 4.716, 9.64], [9.782, 7.32, 14.461], [5.672, 3.748, 10.565], [9.471, 7.399, 7.343], [4.102, 3.711, 13.183], [7.084, 4.106, 6.185], [7.246, 6.518, 12.024], [9.07, 1.729, 12.104], [6.34, 1.144, 10.948], [5.237, 7.697, 13.088], [10.009, 3.853, 5.93], [5.543, 4.683, 8.333], [3.52, 10.332, 13.582], [9.777, 6.832, 11.499], [8.3, 7.262, 10.999], [5.245, 2.591, 12.777], [2.026, 10.354, 12.912], [2.164, 1.002, 8.322], [5.513, 6.472, 12.142], [2.068, 5.464, 8.745], [10.409, 2.637, 12.502], [3.896, 1.395, 10.205], [3.869, 3.54, 14.769], [8.352, 6.4, 7.975], [6.032, 5.204, 6.859], [10.206, 9.215, 9.116], [9.585, 3.199, 22.889], [2.079, 10.059, 22.27], [9.996, 1.534, 20.963], [7.117, 3.066, 17.636], [3.956, 8.419, 17.313], [0.24, 6.375, 18.535], [3.522, 8.46, 22.719], [4.33, 2.944, 17.812], [7.78, 8.842, 20.936], [10.502, 8.332, 18.201], [10.164, 8.543, 24.534], [6.215, 3.633, 21.781], [2.11, 1.464, 24.195], [3.291, 1.423, 22.532], [1.234, 6.958, 14.066], [5.267, 5.611, 21.756], [5.537, 3.642, 16.062], [4.339, 3.241, 22.685], [8.897, 1.28, 22.685], [0.723, 10.371, 20.586], [4.308, 0.484, 17.901], [7.021, 4.616, 23.43], [6.188, 10.344, 21.641], [2.996, 5.041, 20.679], [9.976, 6.893, 22.648], [7.423, 7.606, 24.46], [6.147, 6.48, 23.509], [8.73, 1.167, 16.219], [10.09, 10.034, 22.394], [1.715, 3.415, 22.396], [2.191, 8.511, 24.349], [6.894, 1.852, 22.336], [7.254, 9.765, 15.134], [0.836, 6.786, 24.109], [1.933, 6.675, 22.41], [2.019, 1.562, 20.587], [6.171, 7.181, 20.609], [1.986, 3.514, 18.897], [2.102, 4.89, 24.418], [5.82, 1.671, 18.763], [2.046, 10.171, 18.896], [7.634, 6.701, 22.007], [7.837, 9.593, 19.042], [8.552, 7.9, 18.155], [8.93, 5.103, 22.65], [6.866, 0.189, 17.596], [2.699, 1.688, 18.451], [4.529, 5.305, 16.924], [1.559, 6.434, 20.176], [3.234, 5.036, 22.71], [0.722, 3.248, 24.09], [1.865, 1.471, 16.718], [8.592, 8.402, 23.055], [10.106, 1.283, 24.377], [3.926, 9.309, 19.11], [10.516, 5.058, 20.79], [3.511, 8.066, 20.705], [7.59, 10.196, 23.053], [4.189, 4.726, 18.962], [10.126, 5.074, 24.43], [6.819, 4.672, 15.11], [5.607, 8.251, 22.272], [0.694, 5.039, 14.095], [5.863, 8.838, 19.455], [4.152, 6.626, 23.77], [4.518, 10.384, 22.957], [5.945, 5.848, 19.178], [7.953, 4.313, 20.943], [0.59, 3.176, 20.346], [5.36, 3.269, 20.006], [4.555, 0.599, 20.434], [0.898, 10.133, 23.983], [2.874, 6.366, 18.55], [7.155, 0.788, 20.042], [2.558, 7.089, 15.512], [9.781, 10.092, 19.08], [5.794, 9.896, 13.134], [0.602, 9.082, 16.464], [8.857, 2.694, 17.147], [8.8, 5.2, 14.189], [3.512, 6.75, 16.927], [1.271, 8.986, 13.429], [8.658, 5.222, 18.911], [1.217, 3.018, 15.064], [6.052, 1.646, 15.544], [9.663, 9.724, 14.639], [9.585, 3.761, 15.955], [0.777, 8.31, 20.176], [9.718, 3.135, 18.684], [2.722, 9.879, 15.892], [4.772, 5.132, 12.779], [8.535, 0.741, 13.213]]}, "run_times": ["melt and quench of 2 cells with the learned potential PET-MAD, 64 runs (164 atoms): 2,437 to 4,564 s each on 4 vCPUs (AMD EPYC, Intel Xeon).", "r²SCAN relaxation, 128 runs (164 atoms): 139 to 1,220 s each on 16 vCPUs (AMD EPYC, Intel Xeon).", "HSE06 single point, 4 runs (164 atoms): 522 to 1,167 s each on 16 vCPUs (AMD EPYC, Intel Xeon)."]}